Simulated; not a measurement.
{"formula": "K2PaWO6", "space_group": "Fm-3m", "property": "optical response and colour of a metal", "method": {"name": "r²SCAN", "program": "dft", "known_error": "In our tests on 21 metals, its reflectance near 633 nm missed the measured one by 4 percentage points in the median, but by 19 to 28 in copper, TiN and AuAl₂, and in an earlier test by 38 in VN."}, "notes": ["The spectrum is that of independent particles, without local fields or spin–orbit coupling. The free electrons' damping isn't calculated, but taken as 0.1 eV. The transitions between bands are smeared by 0.1 eV, and their lifetimes, which would smooth peaks and dips, are left out.", "A reflectance is a flat surface's at normal incidence, and the colour is that of its mirror reflection in daylight. They and ε are means over polarisations. The film is free-standing and has that mean ε, and the sunlight is AM1.5G. The sphere is far smaller than the wavelength, and a value for a range is a mean over photon energy. The dip is the lowest clear local minimum from 390 to 750 nm, and its place is only rough.", "These are the figures of the magnetic order that is given, and can change much with that order. The plasma energy and colour can be far off if the moments are false. Correlation, which makes the electrons of a narrow f band heavier, is left out, so the real plasma energies are probably lower. r²SCAN misplaces the f levels of Pa, so the transitions from or to them are unreliable.", "The lowest plasmon is taken as the first energy at which ε₁ rises through zero with an ε₂ under 2, or under 5 if that zero is sharp. The strongest peak of energy loss can lie far higher.", "The remaining notes are on the crystal's structure and ground state.", "Few compounds of Pa have been made, so a missing competing phase is likelier than usual.", "Without a U, r²SCAN can turn an insulating oxide or halide with moments into a metal.", "The magnetic orders were compared without spin–orbit coupling, which is strong on W, and can change which is lowest.", "r²SCAN can give a metal moments that are too large, or that the real one lacks, and can choose the wrong order."], "caution": "The crystal's structure or ground state is in some doubt; see the notes after the results.", "structure": {"cell": {"a": 8.301}, "sites": [["K", "8c", 0.25, 0.25, 0.25], ["Pa", "4a", 0, 0, 0], ["W", "4b", 0.5, 0.5, 0.5], ["O", "24e", 0.2638, 0, 0]], "relaxed_in": "r²SCAN", "starting_structure": "a calculated one from the Alexandria database"}, "values": {"unscreened_plasma_energy_of_free_electrons_eV": 1.84, "lowest_plasmon_eV": 0.85, "interband_onset_eV": null, "width_of_clear_window_above_plasmon_eV": 0.26, "reflectance_percent": {"450 nm": 10, "550 nm": 8, "633 nm": 6, "650 nm": 7}, "permittivity_at_633_nm": {"ε1": 1.8, "ε2": 1.3}, "dip_in_reflectance": {"wavelength_nm": 600, "reflectance_percent": 6}, "interband_ε2": {"0.5 eV": 4.0, "0.75 eV": 1.1, "1 eV": 0.53, "1.25 eV": 3.3, "1.5 eV": 5.3, "2 eV": 1.1, "3 eV": 0.0, "5 eV": 7.4}, "colour_CIELAB": {"L*": 33, "a*": -1, "b*": -8, "C*": 8}, "sunlight_absorbed_by_an_opaque_piece_percent": 81, "daylight_through_a_10_nm_film_percent": 91, "absorption_of_a_small_sphere_in_water_um2_per_um3": {"400 to 700 nm": 4.6, "700 to 1350 nm": 9.1}, "mean_interband_ε2_from_800_to_2500_nm": 2.4}, "ground_state": {"method": "r²SCAN", "program": "dft", "energy_above_hull_meV_per_atom": 64, "magnetic_order": "ferromagnetic"}, "notes_on_the_results": {"notes": ["With the transitions between bands, the lowest plasmon lies at 0.85 eV, where the mean ε₁ rises through zero and ε₂, with the free electrons' part, is 1.3.", "Up to 8 eV, the mean ε₂ of the transitions between bands has local peaks of 5.7 at 1.4 eV and 7.4 at 5.0 eV. It is already over 1 at 0.3 eV, the lowest energy that is looked at, so no onset is given. But it falls under 1 higher up. Counting only energies below 5 eV, it stays there longest from 2.05 eV, and that stretch ends at 3.80 eV. It stays under 1 from the plasmon up to 1.11 eV, which is a clear window of 0.26 eV.", "Between 0.5 and 5 eV, a small sphere of it in water absorbs with its most prominent peak at 0.71 eV, where its cross-section for each volume is 33 μm² per μm³ and ε is −3.1 + 2.2i. The sphere's plasmon needs ε₁ near −3.5 and a small ε₂.", "The remaining notes are on the crystal's structure and ground state.", "The crystal's relaxation began in space group I4/mmm with 10 atoms in the primitive cell, and ended within 0.03 Å of the higher symmetry of space group Fm-3m.", "The W ions lie on a symmetry axis and, by a rough count from the net moment, may have their d level partly filled. Uniform strains that split it led to no clearly lower state, but no run started from a Jahn–Teller distortion that alternates from ion to ion. So r²SCAN could have missed a gap that needs such a distortion, or an order of the orbitals or charges."]}, "run_times": {"this_property": ["r²SCAN single point with independent-particle optics (10 atoms, 864 k-points, 62 empty bands, k·p interpolation between the k-points, spin-polarised): 20 min on 4 vCPUs (AMD EPYC)."]}}